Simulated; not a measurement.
{"material": "amorphous Y₀.₇Sm₀.₃O₁.₅ on GaAs", "family": "amorphous insulators on silicon, germanium and other cubic channels", "design": {"channel": "GaAs", "host": "Y", "guest": "Sm", "share": 0.3, "nitrogen": 0}, "what": "one cell of amorphous Y₀.₇Sm₀.₃O₁.₅", "formula": "Sm12Y28O60", "method": "Quenched from the melt with the learned potential PET-MAD, which also gave the vibrations, and relaxed with its cell in r²SCAN (our DFT code). The gap with vibrations is from one snapshot, so its difference from the gap at rest is noisy. A gap is at Γ. It passes over one filled level for every 20 anions, and up to as many empty ones that are spread over fewer than ten atoms. The optical permittivity is from r²SCAN in VASP.", "check_against_measurements": {"summary": "This method failed its check, against internal photoemission from one group on 12 channels and photoemission from seven groups on silicon. Between channels, a change in the insulator's conduction edge over the channel's valence edge was 0.68 eV off (root mean square), where 0.5 was allowed and predicting no change gives 0.70. A change of insulator was 0.69 eV off for electrons, against 0.64, and 0.87 for holes, against 0.92. Without silica, both were about twice as far off as predicting no change. Against internal photoemission, the conduction edges of insulators other than silica lay 0.5 eV too low on silicon, on average, and 0.5 eV too high on germanium. Barriers for holes were 0.7 eV too high on average, and Al₂O₃'s and HfO₂'s on silicon 0.9 to 2.3 eV too high. Nine of the alloy channels weren't compared, SiGe among them. The channel's gap, which the barrier for electrons subtracts, is unchecked, as are the density, the permittivity and the bonds.", "properties": {}}, "known_limit": "Where our DFT code holds a lanthanide's 4f shell in the core, it uses pslibrary's PAW files with an added f projector. That projector was set by agreement with VASP, so a repeat in VASP isn't wholly independent.", "caveats": ["The learned potential treated Sm as Y. DFT has Sm with its 4f shell in the core, so the edges leave out any 4f levels.", "By our own rule, a cell is partly crystallised if its cations' strongest Bragg peak is over half a perfect crystal's. Glassy ones have 0.15 to 0.4 of it, and some lie between.", "The hybrid's gaps of these glasses can miss those of real films by about 2 eV either way. Silica's is 9.9 eV against a measured 8.9 (Afanas'ev and Stesmans, 2000)."], "quench_ps": 13.8, "partly_crystallised": true, "density_g_cm3": 5.568, "optical_permittivity_zz": 3.805, "gap_ev": {"r2scan": 3.669, "hse06": 4.637, "dielectric_dependent_pbe0": 5.481, "dielectric_dependent_pbe0_with_vibrations": 5.301}, "cations": {"Sm": {"anions_around": 6.083, "median_bond_angstrom": 2.365}, "Y": {"anions_around": 6.107, "median_bond_angstrom": 2.284}}, "largest_force_left_ev_angstrom": 0.02, "structure_from_learned_potential": {"lattice_angstrom": [[11.573, 0.0, 0.0], [0.0, 11.573, 0.0], [0.0, 0.0, 11.573]], "sites_fractional": [["O", 0.4682, 0.8004, 0.0668], ["Y", 0.1414, 0.8624, 0.3892], ["O", 0.6379, 0.1097, 0.9203], ["O", 0.4974, 0.0463, 0.3991], ["Y", 0.024, 0.9611, 0.9151], ["Y", 0.1959, 0.1022, 0.1929], ["O", 0.5195, 0.6709, 0.4621], ["Y", 0.5449, 0.0082, 0.7776], ["O", 0.3199, 0.9686, 0.1627], ["O", 0.0509, 0.0094, 0.2716], ["Sm", 0.4619, 0.2962, 0.3028], ["O", 0.8245, 0.7351, 0.3388], ["Y", 0.7496, 0.9703, 0.9908], ["O", 0.6476, 0.8666, 0.871], ["O", 0.4598, 0.8257, 0.6661], ["Sm", 0.9928, 0.7169, 0.0738], ["Sm", 0.0181, 0.8441, 0.6538], ["Y", 0.8714, 0.8898, 0.257], ["O", 0.2037, 0.2566, 0.7472], ["Y", 0.15, 0.3356, 0.3848], ["O", 0.2558, 0.5999, 0.0423], ["O", 0.6414, 0.2746, 0.3957], ["Y", 0.1446, 0.5888, 0.6082], ["Sm", 0.7955, 0.9795, 0.5758], ["O", 0.1566, 0.0129, 0.7811], ["O", 0.3069, 0.7633, 0.3194], ["O", 0.3245, 0.5536, 0.5551], ["O", 0.7212, 0.4003, 0.1447], ["O", 0.0281, 0.5654, 0.9523], ["Y", 0.0595, 0.1359, 0.6565], ["Y", 0.4781, 0.6318, 0.651], ["O", 0.9667, 0.2798, 0.747], ["Sm", 0.3591, 0.4775, 0.9365], ["O", 0.4063, 0.2923, 0.4959], ["O", 0.7311, 0.3431, 0.6683], ["O", 0.8099, 0.0112, 0.3877], ["O", 0.1242, 0.4085, 0.5629], ["O", 0.6684, 0.1013, 0.6675], ["O", 0.5156, 0.3804, 0.9429], ["Y", 0.9748, 0.6139, 0.3492], ["Y", 0.7203, 0.6902, 0.4941], ["Sm", 0.9078, 0.3826, 0.584], ["Sm", 0.6279, 0.2716, 0.0321], ["O", 0.1445, 0.1668, 0.4866], ["O", 0.8959, 0.8737, 0.0633], ["O", 0.0428, 0.7688, 0.247], ["Y", 0.2572, 0.1533, 0.8908], ["O", 0.7568, 0.3398, 0.9061], ["Y", 0.8048, 0.1902, 0.7862], ["Y", 0.1245, 0.4497, 0.1185], ["O", 0.4918, 0.4046, 0.6877], ["O", 0.4039, 0.0847, 0.6622], ["O", 0.6717, 0.6077, 0.6761], ["O", 0.8465, 0.7807, 0.6206], ["O", 0.1898, 0.7587, 0.7063], ["O", 0.6761, 0.9617, 0.1623], ["O", 0.5337, 0.1713, 0.1674], ["Y", 0.8422, 0.4716, 0.0225], ["Sm", 0.9594, 0.1964, 0.0922], ["O", 0.1454, 0.8162, 0.0072], ["O", 0.2299, 0.3439, 0.9755], ["O", 0.9737, 0.5352, 0.7048], ["Sm", 0.3542, 0.5876, 0.368], ["O", 0.2974, 0.2082, 0.3082], ["O", 0.8288, 0.5167, 0.4491], ["Y", 0.5851, 0.2598, 0.5812], ["O", 0.4219, 0.4631, 0.2554], ["Sm", 0.5822, 0.714, 0.9479], ["Y", 0.3005, 0.9174, 0.6931], ["O", 0.0944, 0.274, 0.2074], ["Y", 0.9596, 0.1323, 0.3953], ["O", 0.2317, 0.5139, 0.7844], ["O", 0.1215, 0.1011, 0.0156], ["O", 0.9486, 0.5458, 0.1713], ["Y", 0.6593, 0.0912, 0.3039], ["O", 0.0708, 0.7163, 0.4916], ["O", 0.8867, 0.1704, 0.5668], ["Y", 0.6355, 0.4524, 0.8006], ["O", 0.8829, 0.0959, 0.9524], ["Y", 0.2928, 0.7797, 0.1303], ["O", 0.2852, 0.9277, 0.5065], ["O", 0.7411, 0.602, 0.9229], ["O", 0.4013, 0.0281, 0.9086], ["O", 0.4767, 0.6072, 0.8452], ["O", 0.8309, 0.1916, 0.2357], ["Y", 0.1585, 0.6785, 0.8755], ["Y", 0.7889, 0.3701, 0.3155], ["Y", 0.3339, 0.1135, 0.4792], ["Sm", 0.4771, 0.8622, 0.4642], ["O", 0.6549, 0.8704, 0.5075], ["Sm", 0.0798, 0.3951, 0.8375], ["O", 0.1624, 0.5125, 0.3104], ["O", 0.9826, 0.7766, 0.8403], ["O", 0.018, 0.9652, 0.5152], ["O", 0.9878, 0.3527, 0.0062], ["Y", 0.8439, 0.6603, 0.7669], ["Y", 0.4815, 0.9947, 0.0811], ["O", 0.9214, 0.0034, 0.7394], ["Y", 0.3115, 0.3736, 0.6401], ["O", 0.9577, 0.3287, 0.4009]]}, "structure_after_r2scan": {"lattice_angstrom": [[11.526, 0.034, -0.374], [0.034, 11.637, -0.468], [-0.374, -0.468, 11.713]], "sites_fractional": [["O", 0.463, 0.7938, 0.0549], ["Y", 0.1252, 0.8695, 0.3884], ["O", 0.6296, 0.1009, 0.9422], ["O", 0.5102, 0.063, 0.4254], ["Y", 0.0407, 0.9833, 0.899], ["Y", 0.1967, 0.0971, 0.1773], ["O", 0.5112, 0.6643, 0.4659], ["Y", 0.5554, 0.007, 0.7777], ["O", 0.3374, 0.9767, 0.1587], ["O", 0.0789, 0.0098, 0.2722], ["Sm", 0.4433, 0.2963, 0.3037], ["O", 0.7762, 0.6605, 0.3131], ["Y", 0.7536, 0.9717, 0.0118], ["O", 0.6496, 0.8691, 0.8788], ["O", 0.4801, 0.8428, 0.6549], ["Sm", 0.988, 0.7415, 0.0897], ["Sm", 0.0211, 0.8424, 0.6473], ["Y", 0.7747, 0.833, 0.2708], ["O", 0.209, 0.2602, 0.7423], ["Y", 0.1444, 0.3254, 0.3924], ["O", 0.2425, 0.6151, 0.0466], ["O", 0.6328, 0.2824, 0.3944], ["Y", 0.1497, 0.5893, 0.6092], ["Sm", 0.7943, 0.9752, 0.5593], ["O", 0.1612, 0.0202, 0.7641], ["O", 0.3017, 0.7677, 0.3168], ["O", 0.3334, 0.5537, 0.5703], ["O", 0.7923, 0.385, 0.1452], ["O", 0.9987, 0.5965, 0.9296], ["Y", 0.0616, 0.1382, 0.6485], ["Y", 0.4887, 0.6517, 0.6582], ["O", 0.9722, 0.283, 0.747], ["Sm", 0.3766, 0.5036, 0.9481], ["O", 0.3969, 0.2968, 0.5003], ["O", 0.73, 0.3328, 0.6685], ["O", 0.8012, 0.0016, 0.3701], ["O", 0.1257, 0.4053, 0.5698], ["O", 0.6721, 0.0906, 0.669], ["O", 0.5515, 0.4252, 0.9782], ["Y", 0.9663, 0.6108, 0.3462], ["Y", 0.7133, 0.6639, 0.4899], ["Sm", 0.9104, 0.3799, 0.5833], ["Sm", 0.6416, 0.2791, 0.0422], ["O", 0.1396, 0.1646, 0.487], ["O", 0.8042, 0.799, 0.0752], ["O", 0.9744, 0.786, 0.2792], ["Y", 0.2749, 0.1671, 0.8809], ["O", 0.7709, 0.3273, 0.9113], ["Y", 0.8148, 0.1935, 0.7736], ["Y", 0.1596, 0.4508, 0.1397], ["O", 0.4925, 0.3561, 0.7215], ["O", 0.412, 0.0924, 0.6633], ["O", 0.6738, 0.5985, 0.6675], ["O", 0.8382, 0.7775, 0.6126], ["O", 0.1993, 0.7638, 0.7181], ["O", 0.6472, 0.9557, 0.1624], ["O", 0.5241, 0.1783, 0.1629], ["Y", 0.8672, 0.4875, 0.0178], ["Sm", 0.9419, 0.232, 0.0973], ["O", 0.1396, 0.8392, 0.0211], ["O", 0.2598, 0.3542, 0.9706], ["O", 0.9836, 0.5528, 0.6954], ["Sm", 0.3336, 0.5897, 0.3775], ["O", 0.29, 0.1933, 0.3167], ["O", 0.8371, 0.5069, 0.4552], ["Y", 0.5747, 0.2384, 0.5831], ["O", 0.3556, 0.4509, 0.2381], ["Sm", 0.6158, 0.7169, 0.9674], ["Y", 0.3087, 0.9232, 0.6982], ["O", 0.1039, 0.2786, 0.2029], ["Y", 0.9537, 0.1127, 0.3825], ["O", 0.2379, 0.5284, 0.7916], ["O", 0.1466, 0.1194, 0.9957], ["O", 0.9913, 0.566, 0.1624], ["Y", 0.649, 0.0974, 0.3011], ["O", 0.0779, 0.715, 0.4899], ["O", 0.8829, 0.1668, 0.554], ["Y", 0.6423, 0.4494, 0.8035], ["O", 0.8974, 0.0755, 0.9778], ["Y", 0.3015, 0.7919, 0.1313], ["O", 0.2808, 0.9293, 0.5099], ["O", 0.7538, 0.5874, 0.9042], ["O", 0.3957, 0.01, 0.8818], ["O", 0.4998, 0.6083, 0.838], ["O", 0.81, 0.1782, 0.2297], ["Y", 0.1468, 0.6927, 0.8801], ["Y", 0.7849, 0.3617, 0.3242], ["Y", 0.3272, 0.1118, 0.4849], ["Sm", 0.4743, 0.8615, 0.4541], ["O", 0.6674, 0.8446, 0.4406], ["Sm", 0.0948, 0.4052, 0.8416], ["O", 0.1474, 0.5099, 0.3412], ["O", 0.9835, 0.8026, 0.8341], ["O", 0.009, 0.9649, 0.5101], ["O", 0.0163, 0.3747, 0.0079], ["Y", 0.8526, 0.6642, 0.7708], ["Y", 0.4808, 0.9937, 0.059], ["O", 0.9257, 0.0226, 0.734], ["Y", 0.3171, 0.3776, 0.652], ["O", 0.9543, 0.3098, 0.3927]]}, "run_times": ["r²SCAN and HSE06 on the channel's crystal in our DFT code (8 atoms): 46 s on 16 vCPUs (Intel Xeon).", "melt, quench and vibrations of the glass with PET-MAD, 6 runs (100 atoms): 1,070 to 2,047 s each on 4 vCPUs (AMD EPYC, Intel Xeon).", "r²SCAN relaxation of the glass in our DFT code, 6 runs (100 atoms): 304 to 587 s each on 16 vCPUs (AMD EPYC, Intel Xeon).", "levels of the glass in our DFT code, once with HSE06 and twice with dielectric-dependent PBE0, 6 runs (100 atoms): 270 to 549 s each on 16 vCPUs (AMD EPYC, Intel Xeon).", "melt and quench of the insulator on the channel with PET-MAD, 10 runs (225 atoms): 669 to 1,077 s each on 16 vCPUs (AMD EPYC, Intel Xeon).", "r²SCAN relaxation of the stack in our DFT code, 10 runs (225 atoms): 293 to 759 s each on 16 vCPUs (AMD EPYC, Intel Xeon)."]}